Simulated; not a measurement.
{"formula": "FeNi6Pt2", "space_group": "C2/m", "property": "magnetic ground state among collinear orders", "method": {"name": "r²SCAN", "program": "dft", "known_error": "On metals of V to Ni other than oxides and halides in our tests, it told rightly whether a magnet has a net moment or is an antiferromagnet in 82 of 96, made strong magnets' net moments 14% too large on average, and gave moments to 13 of 22 that have no magnetic order. Its competing phases and elements may have used any of our builds. Put on one zero, their energies agreed within 0.13 meV per atom in nine of ten, but about one magnetic run in fifty ended in another state."}, "notes": ["The moments are spins alone, and a site's is that within a sphere whose radius is about 0.4 of its atom's shortest bond.", "A label such as Ni1 counts that element's sites, in the structure's order.", "The values with spin–orbit coupling rest on a further run, with no atom moved and the spins started along c. All the others leave it out.", "Moments that are too large can reverse the polarisation's sign, as they do in iron.", "r²SCAN puts the magnetic metals Cr, Fe and Co too low in energy beside many of their compounds, so one that has been made can seem unstable, most of all where that element is among its competing phases.", "In our tests r²SCAN made most magnetic metals' net moments too large, a few by over half. A weak moment can be several times too large, and even a large one may not be real."], "caution": "Some of these results are doubtful; see the notes after them.", "values": {"magnetic_order": "ferromagnetic", "kind_of_order_is_decided_in_this_method": true, "net_moment_μB_per_formula_unit": 8.13, "magnetisation_T": 0.89, "site_moments_μB": {"Fe": 3.18, "Ni1": 0.85, "Ni2": 0.82, "Ni3": 0.81, "Pt": 0.29}, "spin_polarisation_at_fermi_level_percent": -64, "with_spin_orbit": {"sizes_of_spin_moments_μB": {"Fe": 3.17, "Ni": 0.81, "Pt": 0.27}, "net_spin_moment_μB_per_formula_unit": 8.04}, "without_it_on_the_same_k_points": {"sizes_of_spin_moments_μB": {"Fe": 3.18, "Ni": 0.82, "Pt": 0.29}, "net_spin_moment_μB_per_formula_unit": 8.12}, "list_of_orders": [{"order": "parallel spins", "energy_meV_per_magnetic_atom": 0}, {"order": "spins opposed in none of the Fe–Fe pairs at 3.59 Å, none at 4.47 Å and half at 7.64 Å", "energy_meV_per_magnetic_atom": 9.0}, {"order": "spins opposed in none of the Fe–Fe pairs at 3.59 Å, none at 4.47 Å and all at 7.64 Å", "energy_meV_per_magnetic_atom": 18.7}, {"order": "spins opposed in half of the Fe–Fe pairs at 3.59 Å, 1/4 at 4.47 Å and 1/4 at 7.64 Å", "energy_meV_per_magnetic_atom": 56}, {"order": "spins opposed in all of the Fe–Fe pairs at 3.59 Å, half at 4.47 Å and half at 7.64 Å", "energy_meV_per_magnetic_atom": 97}]}, "structure": {"cell": {"a": 8.19, "b": 3.594, "c": 7.703, "beta": 109.32}, "sites": [["Fe", "2a", 0, 0, 0], ["Ni", "4i", 0.0039, 0, 0.6837], ["Ni", "4i", 0.3316, 0, 0.1029], ["Ni", "4i", 0.343, 0, 0.791], ["Pt", "4i", 0.3324, 0, 0.4331]], "relaxed_in": "r²SCAN", "starting_structure": "a calculated one from the Alexandria database"}, "ground_state": {"method": "r²SCAN", "program": "dft", "energy_above_hull_meV_per_atom": 58}, "notes_on_the_results": {"notes": ["By their coarse meshes of k-points, the list's energies can be several meV off.", "The polarisation is averaged over about 0.1 eV, and is negative since it favours the minority spin.", "This is the lowest state found from ten collinear starts. The list's distances and energies, per Fe or Ni atom, are from rougher runs with fewer k-points, on the structure relaxed from parallel spins. With the two compared states relaxed and with the full k-points, the best other state of short period (spins opposed in none of the pairs at 3.59 Å, none at 4.47 Å and all at 7.64 Å) lies 18.2 meV per Fe or Ni atom higher. An order that turns over less often, as with two layers up and two down, or unevenly, as with one spin in four, lies closer to parallel spins, at +9.5 meV per Fe or Ni atom with the full k-points, but isn't counted as the best other state. The list leaves out further states, from +63 up."]}}